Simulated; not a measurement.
{"formula": "Sc2MnRu5Si2", "space_group": "P4/mbm", "property": "relaxed structure and formation energy", "method": {"name": "r²SCAN", "program": "dft", "known_error": "On magnetic metals in our tests, it missed measured formation enthalpies by 0.08 eV per atom and volumes by 2% on average. Its competing phases and elements may have used any of our builds. Put on one zero, their energies agreed within 0.13 meV per atom in nine of ten, but about one magnetic run in fifty ended in another state."}, "notes": ["A learned potential took the relaxation's first steps, and DFT finished it. No distortion of lower symmetry was looked for, except any that an order of spins or orbitals brings, so the crystal may be unstable against one.", "The hull is built from a list of measured and predicted phases of these elements, in the same method. Most of those were relaxed by a learned potential and then loosely by DFT, which in a few left the potential's cell as it was.", "In our tests the cohesive energies of 22 transition metals missed by 0.4 eV per atom on average, and a compound carries its elements' errors in proportion.", "The states at the Fermi level are averaged over about 0.1 eV.", "A label such as Ru1 counts that element's sites, in the structure's order.", "Our list of phases has no other structure of this formula, so none was compared.", "r²SCAN can give a metal moments that are too large, or that the real one lacks, and can choose the wrong order."], "caution": "Some of these results are doubtful; see the notes after them.", "structure": {"cell": {"a": 9.644, "c": 3.18}, "sites": [["Sc", "4g", 0.1715, 0.6715, 0], ["Mn", "2a", 0, 0, 0], ["Ru", "2c", 0, 0.5, 0.5], ["Ru", "8j", 0.0675, 0.2038, 0.5], ["Si", "4g", 0.3702, 0.8702, 0]], "relaxed_in": "r²SCAN", "before_relaxation": {"source": "a calculated one from the Alexandria database", "space_group": "P4/mbm", "cell": {"a": 9.71, "c": 3.175}, "sites": [["Sc", "4g", 0.1717, 0.6717, 0], ["Mn", "2a", 0, 0, 0], ["Ru", "2c", 0, 0.5, 0.5], ["Ru", "8j", 0.0674, 0.2019, 0.5], ["Si", "4g", 0.3701, 0.8701, 0]]}}, "values": {"formation_energy_eV_per_atom": -0.609, "energy_above_hull_meV_per_atom": 30, "cohesive_energy_eV_per_atom": 5.82, "band_gap_eV": 0.0, "states_at_fermi_level_per_eV_per_atom": 0.63, "unenhanced_sommerfeld_coefficient_mJ_per_K2_per_mol_of_atoms": 1.49, "density_g_per_cm3": 7.93, "volume_Å3_per_atom": 14.79, "magnetic_order": "antiferromagnetic", "kind_of_order_is_decided_in_this_method": true, "net_moment_μB_per_formula_unit": 0.0, "dimensions_of_bonding": 3, "is_polar": false, "nearest_neighbours_Å": {"Ru–Si": 2.34, "Mn–Ru": 2.61, "Sc–Si": 2.71}, "neighbours": {"Sc": "3 Si (1 at 2.71 and 2 at 2.93 Å), 10 Ru (2 at 2.83, 4 at 2.99 and 4 at 3.05 Å) and 2 Sc at 3.18 Å", "Mn": "8 Ru at 2.61 Å [cube]", "Ru1": "4 Si at 2.38 Å, 4 Sc at 2.83 Å and 4 Ru at 2.93 Å", "Ru2": "2 Si at 2.34 Å (86° apart), 2 Mn at 2.61 Å, 6 Ru (3 at 2.93, 1 at 3.12 and 2 at 3.18 Å) and 4 Sc (2 at 2.99 and 2 at 3.05 Å)", "Si": "6 Ru (4 at 2.34 and 2 at 2.38 Å) and 3 Sc (1 at 2.71 and 2 at 2.93 Å)"}, "shortest_distances_of_other_pairs_Å": {"Mn–Mn": 3.18, "Si–Si": 3.18, "Sc–Mn": 3.57, "Mn–Si": 3.78}, "lowest_mixture_of_other_formulas": [{"formula": "Ru2MnSi", "space_group": "Fm-3m", "share_of_atoms": 0.4, "formation_energy_eV_per_atom": -0.57, "structure_is_from": "the Materials Project"}, {"formula": "ScRu2", "space_group": "P6_3/mmc", "share_of_atoms": 0.3, "formation_energy_eV_per_atom": -0.404, "structure_is_from": "the Materials Project"}, {"formula": "ScRuSi", "space_group": "P-62m", "share_of_atoms": 0.3, "formation_energy_eV_per_atom": -0.969, "structure_is_from": "the Materials Project"}], "energy_above_that_mixture_meV_per_atom": 30}, "notes_on_the_results": {"notes": ["The formation energy is relative to hcp Sc (ferromagnetic in r²SCAN, unlike the real metal; the moments lower that metal by about 40 meV per Sc atom), antiferromagnetic δ-Mn (lower in r²SCAN than its usual form), hcp Ru and diamond Si.", "In its magnetic order, a distortion shifts atoms by up to 0.02 Å, which is averaged out in the structure that is given."]}, "run_times": {"relaxation_and_ground_state": ["The learned potential PET-OMat, first guess at the structure, which DFT may not use (20 atoms): 14 s on 4 vCPUs (AMD EPYC).", "r²SCAN single point (20 atoms, 32 k-points, spin-polarised): 35 s on 4 vCPUs (Intel Xeon).", "r²SCAN single point, 14 runs (spin-polarised): from 14 s (20 atoms, 144 k-points, light settings) to 3.8 min (80 atoms, 72 k-points) on 16 vCPUs, summing to 13 min.", "r²SCAN relaxation, 4 runs (spin-polarised): from 34 s (20 atoms, 126 k-points, 5 steps) to 2.3 min (80 atoms, 36 k-points, 5 steps) on 16 vCPUs, summing to 4.7 min.", "r²SCAN single point with band energies (80 atoms, 72 k-points, bands at 42 k-points, spin-polarised): 9.5 min on 16 vCPUs (Intel Xeon).", "Together these used 7.3 vCPU-hours."]}}